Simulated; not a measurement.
{"formula": "LaMoO5", "space_group": "P2_1/c", "property": "Bader charges", "method": {"name": "r²SCAN, with Bader's analysis of the density", "program": "our DFT code", "known_error": "In our tests on over 100 crystals, our DFT code's and VASP's mean charges of an element differed by 0.01 e in the median, and by about 0.3 e at most, in perchlorates, where our DFT code's match a calculation with all the electrons."}, "notes": ["Sites are numbered by element in the order of the structure's list, and are given only where an element's atoms differ by 0.05 e or more.", "A Bader charge is not an oxidation state: in a salt it's usually smaller, and in an alloy it also counts how the atoms share the space.", "Our own script averages the atoms' charges, and gives any maximum of the density on a bond between two like atoms of a non-metal or metalloid to those atoms.", "The remaining notes are on the crystal's structure and ground state.", "The gap in r²SCAN is typically 20 to 30% too narrow, by our tests."], "structure": {"cell": {"a": 5.417, "b": 13.11, "c": 7.163, "beta": 115.57}, "sites": [["La", "4e", 0.1591, 0.0686, 0.2844], ["Mo", "4e", 0.4157, 0.1329, 0.8544], ["O", "4e", 0.0466, 0.5516, 0.9859], ["O", "4e", 0.2142, 0.0564, 0.9497], ["O", "4e", 0.2844, 0.6601, 0.4278], ["O", "4e", 0.2613, 0.2495, 0.2577], ["O", "4e", 0.4842, 0.5749, 0.8299]], "relaxed_in": "r²SCAN", "starting_structure": "a calculated one from the Alexandria database"}, "values": {"mean_charges_e": {"La": 2.27, "Mo": 2.75, "O": -1.0}, "charges_of_unlike_sites_e": {"O1": -0.7, "O2": -1.17, "O3": -0.99, "O4": -1.04, "O5": -1.12}, "mean_basin_volumes_Å3": {"La": 18.8, "Mo": 10.5, "O": 16.4}}, "ground_state": {"method": "r²SCAN", "program": "our DFT code", "energy_above_hull_meV_per_atom": 59, "magnetic_order": "none"}, "notes_on_the_results": {"notes": ["The basins leave out 3% of the cell, where the density is under 0.001 electrons per bohr³."]}, "run_times": {"this_property": ["Our DFT code, r²SCAN single point with Bader charges (28 atoms, 96 k-points): 17 s on 16 vCPUs (AMD EPYC)."]}}